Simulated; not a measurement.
{"formula": "Y2Ge2O7", "space_group": "P4_32_12", "property": "shifts of the vibrations at Γ with pressure", "method": {"name": "harmonic modes at Γ, from force constants by perturbation theory in r²SCAN, in cells with 2% less and more volume, with the shape and atoms relaxed", "program": "The DFT code, with our own scripts for the modes and their slopes", "known_error": "In our tests on 14 insulators without moments, half of 62 measured slopes, all under 10 cm⁻¹ per GPa, were met within 0.4, and nine in ten within 1.1."}, "notes": ["A Grüneisen parameter is −d ln ν/d ln V, and a slope is that times the frequency over the bulk modulus, both at zero pressure and 0 K.", "In our tests, two codes' Grüneisen parameters differed by up to 0.15 for lines above 170 cm⁻¹, and mostly by up to 0.4 for those from 90 to 150, and none under 90 was compared. For a line near 90 cm⁻¹ that pressure softens fast, they were −5.9 and −4.4.", "Polar modes are taken at their transverse frequencies.", "The remaining notes are on the crystal's structure and ground state.", "A real form can lie above another if it is made at high pressure or temperature. DFT can also misrank two forms, as r²SCAN puts rutile above anatase, and hcp Co above bcc.", "The gap in r²SCAN is typically 20 to 30% too narrow, by our tests."], "structure": {"cell": {"a": 6.814, "c": 12.411}, "sites": [["Y", "8b", 0.1243, 0.3527, 0.385], ["Ge", "8b", 0.0993, 0.1527, 0.8696], ["O", "4a", 0.196, 0.196, 0], ["O", "8b", 0.0313, 0.077, 0.6264], ["O", "8b", 0.0627, 0.6619, 0.3214], ["O", "8b", 0.143, 0.3151, 0.205]], "relaxed_in": "r²SCAN", "starting_structure": "a measured one from the Crystallography Open Database"}, "values": {"highest_mode_slope_cm-1_per_GPa": 4.2, "highest_mode_gruneisen_parameter": 0.7, "least_gruneisen_parameter_of_modes_from_50_cm-1": -2.2, "modes": [{"frequency_cm-1": 65, "symmetry": "A2", "allowed_in": "infrared", "gruneisen_parameter": -1.1, "slope_cm-1_per_GPa": -0.5, "kinetic_energy_and_motion": "Y 49%, Ge 27%, O 23%"}, {"frequency_cm-1": 66, "symmetry": "B1", "allowed_in": "Raman", "gruneisen_parameter": -1.2, "slope_cm-1_per_GPa": -0.5, "kinetic_energy_and_motion": "Y 44%, Ge 29%, O 27%"}, {"frequency_cm-1": 77, "symmetry": "A1", "allowed_in": "Raman", "gruneisen_parameter": -0.5, "slope_cm-1_per_GPa": -0.3, "kinetic_energy_and_motion": "Y 46%, Ge 34%, O 20%"}, {"frequency_cm-1": 79, "symmetry": "B2", "allowed_in": "Raman", "gruneisen_parameter": 0.1, "slope_cm-1_per_GPa": 0.0, "kinetic_energy_and_motion": "Y 51%, Ge 30%, O 20%"}, {"frequency_cm-1": 90, "symmetry": "E", "allowed_in": "Raman and infrared", "gruneisen_parameter": -0.7, "slope_cm-1_per_GPa": -0.4, "kinetic_energy_and_motion": "Ge 39%, Y 36%, O 25%"}, {"frequency_cm-1": 106, "symmetry": "E", "allowed_in": "Raman and infrared", "gruneisen_parameter": -1.1, "slope_cm-1_per_GPa": -0.8, "kinetic_energy_and_motion": "Y 36%, Ge 35%, O 30%"}, {"frequency_cm-1": 106, "symmetry": "B1", "allowed_in": "Raman", "gruneisen_parameter": -0.1, "slope_cm-1_per_GPa": -0.1, "kinetic_energy_and_motion": "Y 41%, O 39%, Ge 19%"}, {"frequency_cm-1": 125, "symmetry": "E", "allowed_in": "Raman and infrared", "gruneisen_parameter": 1.0, "slope_cm-1_per_GPa": 0.9, "kinetic_energy_and_motion": "Y 41%, Ge 34%, O 25%"}, {"frequency_cm-1": 129, "symmetry": "B2", "allowed_in": "Raman", "gruneisen_parameter": 0.8, "slope_cm-1_per_GPa": 0.7, "kinetic_energy_and_motion": "Ge 49%, O 28%, Y 24%"}, {"frequency_cm-1": 130, "symmetry": "A2", "allowed_in": "infrared", "gruneisen_parameter": -2.2, "slope_cm-1_per_GPa": -2.0, "kinetic_energy_and_motion": "O 94%; bends Ge₂O₇ groups"}, {"frequency_cm-1": 131, "symmetry": "A1", "allowed_in": "Raman", "gruneisen_parameter": 1.2, "slope_cm-1_per_GPa": 1.1, "kinetic_energy_and_motion": "Y 74%, O 15%"}, {"frequency_cm-1": 138, "symmetry": "E", "allowed_in": "Raman and infrared", "gruneisen_parameter": 0.0, "slope_cm-1_per_GPa": 0.0, "kinetic_energy_and_motion": "Y 47%, O 27%, Ge 26%"}, {"frequency_cm-1": 139, "symmetry": "B1", "allowed_in": "Raman", "gruneisen_parameter": 0.8, "slope_cm-1_per_GPa": 0.8, "kinetic_energy_and_motion": "Y 46%, O 28%, Ge 26%"}, {"frequency_cm-1": 140, "symmetry": "A2", "allowed_in": "infrared", "gruneisen_parameter": 0.7, "slope_cm-1_per_GPa": 0.7, "kinetic_energy_and_motion": "Y 45%, Ge 43%"}, {"frequency_cm-1": 144, "symmetry": "B1", "allowed_in": "Raman", "gruneisen_parameter": 0.6, "slope_cm-1_per_GPa": 0.6, "kinetic_energy_and_motion": "Ge 56%, Y 24%, O 21%; shifts Ge₂O₇ groups"}, {"frequency_cm-1": 148, "symmetry": "E", "allowed_in": "Raman and infrared", "gruneisen_parameter": 0.3, "slope_cm-1_per_GPa": 0.3, "kinetic_energy_and_motion": "O 54%, Y 42%"}, {"frequency_cm-1": 151, "symmetry": "A1", "allowed_in": "Raman", "gruneisen_parameter": 0.8, "slope_cm-1_per_GPa": 0.8, "kinetic_energy_and_motion": "Y 77%"}, {"frequency_cm-1": 156, "symmetry": "E", "allowed_in": "Raman and infrared", "gruneisen_parameter": 0.3, "slope_cm-1_per_GPa": 0.4, "kinetic_energy_and_motion": "O 39%, Y 35%, Ge 26%"}, {"frequency_cm-1": 156, "symmetry": "A2", "allowed_in": "infrared", "gruneisen_parameter": 0.2, "slope_cm-1_per_GPa": 0.2, "kinetic_energy_and_motion": "O 63%, Ge 21%, Y 16%"}, {"frequency_cm-1": 164, "symmetry": "E", "allowed_in": "Raman and infrared", "gruneisen_parameter": 1.0, "slope_cm-1_per_GPa": 1.1, "kinetic_energy_and_motion": "O 42%, Y 39%, Ge 20%"}, {"frequency_cm-1": 165, "symmetry": "A1", "allowed_in": "Raman", "gruneisen_parameter": -0.4, "slope_cm-1_per_GPa": -0.5, "kinetic_energy_and_motion": "O 67%, Ge 31%; bends Ge₂O₇ groups"}, {"frequency_cm-1": 173, "symmetry": "B2", "allowed_in": "Raman", "gruneisen_parameter": -0.76, "slope_cm-1_per_GPa": -0.9, "kinetic_energy_and_motion": "O 75%; bends Ge₂O₇ groups"}, {"frequency_cm-1": 185, "symmetry": "E", "allowed_in": "Raman and infrared", "gruneisen_parameter": 0.55, "slope_cm-1_per_GPa": 0.7, "kinetic_energy_and_motion": "O 45%, Y 44%"}, {"frequency_cm-1": 190, "symmetry": "A2", "allowed_in": "infrared", "gruneisen_parameter": 1.08, "slope_cm-1_per_GPa": 1.4, "kinetic_energy_and_motion": "Ge 42%, Y 37%, O 21%"}, {"frequency_cm-1": 191, "symmetry": "B2", "allowed_in": "Raman", "gruneisen_parameter": 1.07, "slope_cm-1_per_GPa": 1.4, "kinetic_energy_and_motion": "O 56%, Y 26%, Ge 17%; bends Ge₂O₇ groups"}, {"frequency_cm-1": 191, "symmetry": "B1", "allowed_in": "Raman", "gruneisen_parameter": -0.34, "slope_cm-1_per_GPa": -0.4, "kinetic_energy_and_motion": "O 70%, Y 27%; bends Ge₂O₇ groups"}, {"frequency_cm-1": 206, "symmetry": "A2", "allowed_in": "infrared", "gruneisen_parameter": -1.08, "slope_cm-1_per_GPa": -1.5, "kinetic_energy_and_motion": "O 86%; bends Ge₂O₇ groups"}, {"frequency_cm-1": 207, "symmetry": "E", "allowed_in": "Raman and infrared", "gruneisen_parameter": 0.79, "slope_cm-1_per_GPa": 1.1, "kinetic_energy_and_motion": "O 36%, Y 33%, Ge 31%"}, {"frequency_cm-1": 212, "symmetry": "E", "allowed_in": "Raman and infrared", "gruneisen_parameter": 0.08, "slope_cm-1_per_GPa": 0.1, "kinetic_energy_and_motion": "O 70%, Y 24%"}, {"frequency_cm-1": 212, "symmetry": "B1", "allowed_in": "Raman", "gruneisen_parameter": 0.67, "slope_cm-1_per_GPa": 1.0, "kinetic_energy_and_motion": "O 47%, Y 34%, Ge 18%"}, {"frequency_cm-1": 214, "symmetry": "B1", "allowed_in": "Raman", "gruneisen_parameter": -0.35, "slope_cm-1_per_GPa": -0.5, "kinetic_energy_and_motion": "O 89%"}, {"frequency_cm-1": 215, "symmetry": "B2", "allowed_in": "Raman", "gruneisen_parameter": 0.96, "slope_cm-1_per_GPa": 1.4, "kinetic_energy_and_motion": "Y 65%, Ge 20%"}, {"frequency_cm-1": 217, "symmetry": "A1", "allowed_in": "Raman", "gruneisen_parameter": 0.97, "slope_cm-1_per_GPa": 1.4, "kinetic_energy_and_motion": "Y 44%, O 43%"}, {"frequency_cm-1": 236, "symmetry": "E", "allowed_in": "Raman and infrared", "gruneisen_parameter": 0.79, "slope_cm-1_per_GPa": 1.3, "kinetic_energy_and_motion": "O 68%, Ge 19%"}, {"frequency_cm-1": 237, "symmetry": "A1", "allowed_in": "Raman", "gruneisen_parameter": 0.87, "slope_cm-1_per_GPa": 1.4, "kinetic_energy_and_motion": "O 58%, Ge 38%"}, {"frequency_cm-1": 243, "symmetry": "B1", "allowed_in": "Raman", "gruneisen_parameter": 1.01, "slope_cm-1_per_GPa": 1.7, "kinetic_energy_and_motion": "Ge 43%, Y 29%, O 27%"}, {"frequency_cm-1": 252, "symmetry": "E", "allowed_in": "Raman and infrared", "gruneisen_parameter": 1.37, "slope_cm-1_per_GPa": 2.4, "kinetic_energy_and_motion": "O 45%, Ge 30%, Y 25%; stretches Y–O"}, {"frequency_cm-1": 257, "symmetry": "B2", "allowed_in": "Raman", "gruneisen_parameter": 1.91, "slope_cm-1_per_GPa": 3.3, "kinetic_energy_and_motion": "Y 51%, O 33%, Ge 16%; stretches Y–O"}, {"frequency_cm-1": 260, "symmetry": "A2", "allowed_in": "infrared", "gruneisen_parameter": 1.91, "slope_cm-1_per_GPa": 3.4, "kinetic_energy_and_motion": "Y 50%, O 41%; stretches Y–O"}, {"frequency_cm-1": 266, "symmetry": "E", "allowed_in": "Raman and infrared", "gruneisen_parameter": 1.24, "slope_cm-1_per_GPa": 2.2, "kinetic_energy_and_motion": "O 59%, Y 34%"}, {"frequency_cm-1": 268, "symmetry": "B1", "allowed_in": "Raman", "gruneisen_parameter": 0.29, "slope_cm-1_per_GPa": 0.5, "kinetic_energy_and_motion": "O 62%, Ge 23%, Y 15%; bends Ge₂O₇ groups"}, {"frequency_cm-1": 268, "symmetry": "A1", "allowed_in": "Raman", "gruneisen_parameter": 1.86, "slope_cm-1_per_GPa": 3.4, "kinetic_energy_and_motion": "Y 37%, Ge 32%, O 31%; stretches Y–O"}, {"frequency_cm-1": 268, "symmetry": "E", "allowed_in": "Raman and infrared", "gruneisen_parameter": 0.18, "slope_cm-1_per_GPa": 0.3, "kinetic_energy_and_motion": "O 54%, Ge 34%; bends Ge₂O₇ groups"}, {"frequency_cm-1": 281, "symmetry": "E", "allowed_in": "Raman and infrared", "gruneisen_parameter": 1.19, "slope_cm-1_per_GPa": 2.3, "kinetic_energy_and_motion": "O 72%, Y 19%; bends Ge₂O₇ groups"}, {"frequency_cm-1": 288, "symmetry": "B2", "allowed_in": "Raman", "gruneisen_parameter": 1.42, "slope_cm-1_per_GPa": 2.8, "kinetic_energy_and_motion": "Y 49%, O 32%, Ge 19%"}, {"frequency_cm-1": 289, "symmetry": "A1", "allowed_in": "Raman", "gruneisen_parameter": 0.05, "slope_cm-1_per_GPa": 0.1, "kinetic_energy_and_motion": "O 81%, Ge 16%; bends Ge₂O₇ groups"}, {"frequency_cm-1": 300, "symmetry": "E", "allowed_in": "Raman and infrared", "gruneisen_parameter": 1.47, "slope_cm-1_per_GPa": 3.0, "kinetic_energy_and_motion": "Y 39%, O 38%, Ge 23%; stretches Y–O"}, {"frequency_cm-1": 302, "symmetry": "A2", "allowed_in": "infrared", "gruneisen_parameter": 1.35, "slope_cm-1_per_GPa": 2.8, "kinetic_energy_and_motion": "O 45%, Y 28%, Ge 27%; stretches Y–O"}, {"frequency_cm-1": 303, "symmetry": "B1", "allowed_in": "Raman", "gruneisen_parameter": 1.52, "slope_cm-1_per_GPa": 3.1, "kinetic_energy_and_motion": "O 59%, Y 23%, Ge 18%; stretches Y–O"}, {"frequency_cm-1": 306, "symmetry": "B2", "allowed_in": "Raman", "gruneisen_parameter": 1.0, "slope_cm-1_per_GPa": 2.1, "kinetic_energy_and_motion": "O 81%; bends Ge₂O₇ groups"}, {"frequency_cm-1": 318, "symmetry": "E", "allowed_in": "Raman and infrared", "gruneisen_parameter": 0.68, "slope_cm-1_per_GPa": 1.5, "kinetic_energy_and_motion": "O 61%, Ge 28%; bends Ge₂O₇ groups"}, {"frequency_cm-1": 324, "symmetry": "A1", "allowed_in": "Raman", "gruneisen_parameter": 0.76, "slope_cm-1_per_GPa": 1.7, "kinetic_energy_and_motion": "O 70%, Ge 30%; bends Ge₂O₇ groups"}, {"frequency_cm-1": 348, "symmetry": "E", "allowed_in": "Raman and infrared", "gruneisen_parameter": 0.91, "slope_cm-1_per_GPa": 2.1, "kinetic_energy_and_motion": "O 72%, Ge 22%; bends Ge₂O₇ groups"}, {"frequency_cm-1": 351, "symmetry": "A2", "allowed_in": "infrared", "gruneisen_parameter": 1.32, "slope_cm-1_per_GPa": 3.1, "kinetic_energy_and_motion": "O 72%, Ge 15%; bends Ge₂O₇ groups"}, {"frequency_cm-1": 357, "symmetry": "B2", "allowed_in": "Raman", "gruneisen_parameter": 0.85, "slope_cm-1_per_GPa": 2.1, "kinetic_energy_and_motion": "O 77%, Ge 19%; bends Ge₂O₇ groups"}, {"frequency_cm-1": 360, "symmetry": "B1", "allowed_in": "Raman", "gruneisen_parameter": 1.54, "slope_cm-1_per_GPa": 3.8, "kinetic_energy_and_motion": "O 95%; bends Ge₂O₇ groups"}, {"frequency_cm-1": 375, "symmetry": "A1", "allowed_in": "Raman", "gruneisen_parameter": 1.33, "slope_cm-1_per_GPa": 3.4, "kinetic_energy_and_motion": "O 79%; bends Ge₂O₇ groups"}, {"frequency_cm-1": 379, "symmetry": "A2", "allowed_in": "infrared", "gruneisen_parameter": 0.87, "slope_cm-1_per_GPa": 2.2, "kinetic_energy_and_motion": "O 77%, Ge 16%; bends Ge₂O₇ groups"}, {"frequency_cm-1": 382, "symmetry": "B2", "allowed_in": "Raman", "gruneisen_parameter": 0.98, "slope_cm-1_per_GPa": 2.5, "kinetic_energy_and_motion": "O 72%, Ge 23%; bends Ge₂O₇ groups"}, {"frequency_cm-1": 384, "symmetry": "E", "allowed_in": "Raman and infrared", "gruneisen_parameter": 1.36, "slope_cm-1_per_GPa": 3.5, "kinetic_energy_and_motion": "O 81%, Ge 16%; bends Ge₂O₇ groups"}, {"frequency_cm-1": 397, "symmetry": "E", "allowed_in": "Raman and infrared", "gruneisen_parameter": 0.9, "slope_cm-1_per_GPa": 2.4, "kinetic_energy_and_motion": "O 80%, Ge 15%; bends Ge₂O₇ groups"}, {"frequency_cm-1": 419, "symmetry": "A2", "allowed_in": "infrared", "gruneisen_parameter": 0.85, "slope_cm-1_per_GPa": 2.4, "kinetic_energy_and_motion": "O 79%, Ge 20%; bends Ge₂O₇ groups"}, {"frequency_cm-1": 421, "symmetry": "E", "allowed_in": "Raman and infrared", "gruneisen_parameter": 0.9, "slope_cm-1_per_GPa": 2.6, "kinetic_energy_and_motion": "O 90%; bends Ge₂O₇ groups"}, {"frequency_cm-1": 428, "symmetry": "A1", "allowed_in": "Raman", "gruneisen_parameter": 1.13, "slope_cm-1_per_GPa": 3.3, "kinetic_energy_and_motion": "O 93%; bends Ge₂O₇ groups"}, {"frequency_cm-1": 437, "symmetry": "B2", "allowed_in": "Raman", "gruneisen_parameter": 0.8, "slope_cm-1_per_GPa": 2.4, "kinetic_energy_and_motion": "O 87%; bends Ge₂O₇ groups"}, {"frequency_cm-1": 443, "symmetry": "A1", "allowed_in": "Raman", "gruneisen_parameter": 1.31, "slope_cm-1_per_GPa": 3.9, "kinetic_energy_and_motion": "O 94%; bends Ge₂O₇ groups"}, {"frequency_cm-1": 444, "symmetry": "B1", "allowed_in": "Raman", "gruneisen_parameter": 0.87, "slope_cm-1_per_GPa": 2.6, "kinetic_energy_and_motion": "O 80%, Ge 16%; bends Ge₂O₇ groups"}, {"frequency_cm-1": 448, "symmetry": "A2", "allowed_in": "infrared", "gruneisen_parameter": 1.43, "slope_cm-1_per_GPa": 4.3, "kinetic_energy_and_motion": "O 96%; bends Ge₂O₇ groups"}, {"frequency_cm-1": 448, "symmetry": "E", "allowed_in": "Raman and infrared", "gruneisen_parameter": 1.17, "slope_cm-1_per_GPa": 3.5, "kinetic_energy_and_motion": "O 86%; bends Ge₂O₇ groups"}, {"frequency_cm-1": 471, "symmetry": "E", "allowed_in": "Raman and infrared", "gruneisen_parameter": 1.24, "slope_cm-1_per_GPa": 4.0, "kinetic_energy_and_motion": "O 89%; bends Ge₂O₇ groups"}, {"frequency_cm-1": 474, "symmetry": "B1", "allowed_in": "Raman", "gruneisen_parameter": 1.41, "slope_cm-1_per_GPa": 4.5, "kinetic_energy_and_motion": "O 95%; bends Ge₂O₇ groups"}, {"frequency_cm-1": 478, "symmetry": "E", "allowed_in": "Raman and infrared", "gruneisen_parameter": 0.99, "slope_cm-1_per_GPa": 3.2, "kinetic_energy_and_motion": "O 84%; bends Ge₂O₇ groups"}, {"frequency_cm-1": 501, "symmetry": "B2", "allowed_in": "Raman", "gruneisen_parameter": 1.05, "slope_cm-1_per_GPa": 3.5, "kinetic_energy_and_motion": "O 83%, Ge 15%; bends Ge₂O₇ groups"}, {"frequency_cm-1": 518, "symmetry": "A1", "allowed_in": "Raman", "gruneisen_parameter": 0.88, "slope_cm-1_per_GPa": 3.1, "kinetic_energy_and_motion": "O 68%, Ge 31%; stretches Ge–O symmetrically"}, {"frequency_cm-1": 526, "symmetry": "E", "allowed_in": "Raman and infrared", "gruneisen_parameter": 1.1, "slope_cm-1_per_GPa": 3.9, "kinetic_energy_and_motion": "O 79%, Ge 18%; bends Ge₂O₇ groups"}, {"frequency_cm-1": 531, "symmetry": "B2", "allowed_in": "Raman", "gruneisen_parameter": 0.98, "slope_cm-1_per_GPa": 3.5, "kinetic_energy_and_motion": "O 76%, Ge 23%; stretches Ge–O symmetrically"}, {"frequency_cm-1": 668, "symmetry": "A1", "allowed_in": "Raman", "gruneisen_parameter": 1.27, "slope_cm-1_per_GPa": 5.7, "kinetic_energy_and_motion": "O 86%; stretches Ge–O antisymmetrically"}, {"frequency_cm-1": 676, "symmetry": "B1", "allowed_in": "Raman", "gruneisen_parameter": 1.25, "slope_cm-1_per_GPa": 5.7, "kinetic_energy_and_motion": "O 87%; stretches Ge–O antisymmetrically"}, {"frequency_cm-1": 676, "symmetry": "E", "allowed_in": "Raman and infrared", "gruneisen_parameter": 1.25, "slope_cm-1_per_GPa": 5.8, "kinetic_energy_and_motion": "O 87%; stretches Ge–O antisymmetrically"}, {"frequency_cm-1": 699, "symmetry": "B2", "allowed_in": "Raman", "gruneisen_parameter": 1.2, "slope_cm-1_per_GPa": 5.7, "kinetic_energy_and_motion": "O 87%; stretches Ge–O antisymmetrically"}, {"frequency_cm-1": 703, "symmetry": "A2", "allowed_in": "infrared", "gruneisen_parameter": 1.16, "slope_cm-1_per_GPa": 5.5, "kinetic_energy_and_motion": "O 89%; stretches Ge–O"}, {"frequency_cm-1": 703, "symmetry": "E", "allowed_in": "Raman and infrared", "gruneisen_parameter": 1.18, "slope_cm-1_per_GPa": 5.6, "kinetic_energy_and_motion": "O 87%; stretches Ge–O antisymmetrically"}, {"frequency_cm-1": 740, "symmetry": "B1", "allowed_in": "Raman", "gruneisen_parameter": 1.28, "slope_cm-1_per_GPa": 6.4, "kinetic_energy_and_motion": "O 89%; stretches Ge–O"}, {"frequency_cm-1": 756, "symmetry": "A2", "allowed_in": "infrared", "gruneisen_parameter": 1.16, "slope_cm-1_per_GPa": 6.0, "kinetic_energy_and_motion": "O 91%; stretches Ge–O"}, {"frequency_cm-1": 764, "symmetry": "E", "allowed_in": "Raman and infrared", "gruneisen_parameter": 1.22, "slope_cm-1_per_GPa": 6.3, "kinetic_energy_and_motion": "O 88%; stretches Ge–O"}, {"frequency_cm-1": 777, "symmetry": "A1", "allowed_in": "Raman", "gruneisen_parameter": 1.26, "slope_cm-1_per_GPa": 6.7, "kinetic_energy_and_motion": "O 86%; stretches Ge–O antisymmetrically"}, {"frequency_cm-1": 787, "symmetry": "B2", "allowed_in": "Raman", "gruneisen_parameter": 1.2, "slope_cm-1_per_GPa": 6.4, "kinetic_energy_and_motion": "O 86%; stretches Ge–O antisymmetrically"}, {"frequency_cm-1": 796, "symmetry": "E", "allowed_in": "Raman and infrared", "gruneisen_parameter": 1.2, "slope_cm-1_per_GPa": 6.5, "kinetic_energy_and_motion": "O 88%; stretches Ge–O"}, {"frequency_cm-1": 803, "symmetry": "E", "allowed_in": "Raman and infrared", "gruneisen_parameter": 1.05, "slope_cm-1_per_GPa": 5.7, "kinetic_energy_and_motion": "O 91%; stretches Ge–O"}, {"frequency_cm-1": 821, "symmetry": "B2", "allowed_in": "Raman", "gruneisen_parameter": 1.0, "slope_cm-1_per_GPa": 5.6, "kinetic_energy_and_motion": "O 94%; stretches Ge–O"}, {"frequency_cm-1": 823, "symmetry": "A2", "allowed_in": "infrared", "gruneisen_parameter": 1.1, "slope_cm-1_per_GPa": 6.1, "kinetic_energy_and_motion": "O 86%; stretches Ge–O antisymmetrically"}, {"frequency_cm-1": 825, "symmetry": "B1", "allowed_in": "Raman", "gruneisen_parameter": 1.04, "slope_cm-1_per_GPa": 5.8, "kinetic_energy_and_motion": "O 87%; stretches Ge–O"}, {"frequency_cm-1": 840, "symmetry": "A1", "allowed_in": "Raman", "gruneisen_parameter": 1.0, "slope_cm-1_per_GPa": 5.7, "kinetic_energy_and_motion": "O 94%; stretches Ge–O"}, {"frequency_cm-1": 842, "symmetry": "E", "allowed_in": "Raman and infrared", "gruneisen_parameter": 0.99, "slope_cm-1_per_GPa": 5.7, "kinetic_energy_and_motion": "O 90%; stretches Ge–O"}, {"frequency_cm-1": 869, "symmetry": "A2", "allowed_in": "infrared", "gruneisen_parameter": 0.72, "slope_cm-1_per_GPa": 4.2, "kinetic_energy_and_motion": "O 96%; stretches Ge–O antisymmetrically"}, {"frequency_cm-1": 875, "symmetry": "B1", "allowed_in": "Raman", "gruneisen_parameter": 0.72, "slope_cm-1_per_GPa": 4.3, "kinetic_energy_and_motion": "O 96%; stretches Ge–O antisymmetrically"}, {"frequency_cm-1": 887, "symmetry": "E", "allowed_in": "Raman and infrared", "gruneisen_parameter": 0.7, "slope_cm-1_per_GPa": 4.2, "kinetic_energy_and_motion": "O 94%; stretches Ge–O antisymmetrically"}], "bulk_modulus_GPa": 147, "percent_change_of_axes_for_1_percent_of_volume": {"a": 0.34, "c": 0.33}}, "ground_state": {"method": "r²SCAN", "program": "dft", "energy_above_hull_meV_per_atom": 8, "magnetic_order": "none"}, "notes_on_the_results": {"notes": ["A separate calculation of its harmonic spectrum, by frozen waves, found no imaginary mode at its own wavevectors.", "The remaining notes are on the crystal's structure and ground state.", "The crystal lies 8 meV per atom above another structure of this formula, one from the Materials Project in space group Fd-3m."]}, "run_times": {"this_property": ["r²SCAN relaxation in a fixed cell, 5 runs (44 atoms, 64 k-points): from 19 s (2 steps) to 48 s (5 steps) on 16 vCPUs (AMD EPYC), summing to 2.7 min.", "r²SCAN DFPT Γ-point phonons with their ground state, 3 runs (44 atoms, 16 k-points): 76 s to 1.8 min each on 16 vCPUs, summing to 4.7 min.", "Together these used 2.0 vCPU-hours."]}}